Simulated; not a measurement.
{"film": "amorphous In–Ga–Zn oxide (In:Ga:Zn = 3:1:2)", "defect": "two H in an oxygen vacancy", "method": "Plane-wave PAW DFT in VASP 6.6.1, with the potentials In_d, Ga_d_GW, Zn, O and H, at 450 eV, in a periodic amorphous cell of about 72 metal atoms, made self-consistent at the one k-point (¼, ¼, ¼). Each run begins with a rough one in PBEsol, which in a charged cell gives a BRMIX warning, as it starts from neutral atoms. Every run is a single point at a structure that r²SCAN relaxed in our DFT code, in a cell that a learned potential had quenched. A defect's structure is a minimum from a search about one site. It needn't be the lowest there, nor its charge the stable one. The cell has one defect for about 100 O, and a uniform background cancels any charge. Its O are matched to the perfect film's by the least movement, which also names any vacant site, and a distance from the defect is from the nearest of that site and its H. r²SCAN and LAK are meta-GGAs, and HSE06 is a screened hybrid. A shift is a core electron's binding energy, as XPS sees it, less its element's mean in the perfect cell. An initial-state shift has no hole, and is that of the depth of r²SCAN's 1s level, for the metals too. A shift with the hole comes from the cost in total energy of taking an electron from one atom's O 1s, In 3d, Ga 2p or Zn 2p shell and out of the cell, while the valence electrons relax, without spin, and the atoms and the other core electrons are held. That cost less the 1s level's depth is set against its mean over eight O, or two atoms of that metal, drawn at random from the perfect cell, and the difference is added to the initial-state shift. A defect's cell is aligned with the perfect one on the levels of the half of the atoms that lie furthest from the defect. The atoms described are any hydroxyl's O, the nearest metal to any H on metal and, where electrons are trapped, the nearby metal or pair of metals whose spheres gain most s electrons in r²SCAN. Beside an H, those must also match the metals that hold the electrons in our DFT code. If that leaves no O or no metal, the most changed one is added, which is that within 4 Å whose 1s level the defect moves most, up or down. In, Ga and Zn count as bonded to O within 2.65, 2.35 and 2.5 Å, and to H within 2.45, 2.2 and 2.25, and H to O within 1.3.", "film's_making": "The film is modelled by 7 cubic, periodic and stoichiometric cells of 168 atoms, with no surface and no hydrogen of their own. A learned potential cooled each from a melt, at 10 K/ps from 1,900 to 700 K, at no pressure. 1 more of this film's cells was dropped for beginning to crystallise. r²SCAN relaxed the cells to zero pressure, though a cube keeps a shear stress of about 1 GPa, and aged them: it put a vacancy (neutral, and +2) or a proton at each O, or a hydride beside each metal atom, relaxed, undid that and relaxed again, and kept any form that was over 0.04 eV lower with no O–O or metal–metal bond. A wider search can still find lower ones. A sputtered or ALD film isn't made so, and its structure may differ.", "known_errors": "An initial-state shift can have the wrong sign beside a defect: in our first 450 or so defects, r²SCAN's hole added 0.4 to 1.0 eV at a hydroxyl, and took 0.3 to 1.0 eV from a metal with trapped electrons, 0.2 ± 0.1 from a hydride's metal and 0.1 ± 0.2 from an O beside a vacancy. Beside a charged defect that was alone, with no free carriers, the shifts would be roughly 0.2 eV higher for each positive charge and lower for each negative one, which can be 100% of them, and that isn't added. The few drawn atoms leave the zero of the shifts with a hole unsure by about 0.04 eV, or 8% of a shift of 0.5 eV. In five defects' cells, a cutoff of 600 eV or four k-points moved r²SCAN's shifts by at most 0.01 eV, or 2% of their mean size. Between gases, such shifts were within about 5% of those of PySCF with all electrons, though each metal had only two or three gases. No larger cell was tried, and no second code has repeated a film.", "lab_check": "Against hydroxyls' measured O 1s shifts in eight crystalline hydroxides and oxyhydroxides, r²SCAN's were 14% (0.16 eV) off on average, mostly too small, which passes our bar of 25%. LAK's and HSE06's were 12% off. In amorphous InGaZnO₄, ZnGa₂O₄ and ZnAl₂O₄, seven separations of O 1s from a metal's line, less the same in that metal's own oxide, were 92% (0.23 eV) off in r²SCAN, which misses that bar, though the sources themselves scatter by 0.1 to 0.3 eV. The shifts of metal–metal bonds in GaSe and InSe had the right sign and were 33% too small, but are too few for a test. No shift at a vacancy or a hydride was checked.", "series": "XPS shifts: pairs of H in oxygen vacancies in amorphous In–Ga–Zn oxide (In:Ga:Zn = 3:1:2)", "cell": {"name": "cell 1, site 154", "atoms_with_no_defect": "In36 Ga12 Zn24 O96", "side_Å": 12.97, "film's_density_g/cm³": 6.19}, "charge": "0", "hydrogen_is": "two H on metals", "metals_about_the_vacant_site_in_the_perfect_film": "InGaZn2", "atoms_within_4_Å_of_the_defect_or_described_below,_by_their_numbers_in_this_cell,_xyz_in_Å": "the vacant site: -0.53 -0.05 1.41; H 167: 0.00 0.00 0.00; H 168: -0.97 0.11 2.19; Zn 68: -0.89 1.35 0.23; Zn 52: -2.07 -1.19 2.43; Ga 41: 0.57 0.40 2.93; In 17: 1.41 -1.27 -0.12; O 96: 1.40 -1.08 1.99; O 74: -0.55 1.58 4.16; O 89: 0.70 2.41 -0.59; O 112: -1.43 -1.64 -1.59; Ga 47: 2.16 1.72 0.32; O 160: -3.22 -0.30 3.82; O 161: 1.51 1.82 2.05; O 105: -2.44 1.39 -0.84; O 98: 3.01 0.13 -0.10; O 92: 1.61 -1.09 -2.35; O 76: -1.27 -2.89 2.67; O 110: 0.35 -3.05 0.21; O 83: -3.13 -1.65 0.82; O 128: -1.28 3.07 1.23; O 144: 1.47 -0.24 4.48; In 32: -2.29 0.85 5.25; Zn 49: -0.94 3.37 3.27; In 4: -3.08 -0.43 -1.60; Zn 54: 0.55 -3.36 2.16; Zn 57: -0.18 -1.97 -2.98; In 10: -1.87 -3.13 -0.17; Ga 39: 0.52 2.95 -2.34; O 81: 0.27 1.57 -3.48; Zn 59: -4.68 0.79 2.83; O 109: -4.37 1.91 1.37; O 79: -1.02 -2.02 5.55", "atoms": [{"line": "O 1s of atom 109", "is": "the most changed O within 4 Å", "neighbours_(and_how_many_O_each_metal_has)": "Zn at 1.86 Å (4 O), Zn at 1.90 Å (4 O), In at 2.07 Å (5 O)", "from_the_defect_Å": 3.94, "in_the_perfect_film": "Zn at 1.89 Å (4 O), Zn at 1.98 Å (4 O), Zn at 2.02 Å (4 O), In at 2.15 Å (5 O)", "moved_from_there_Å": 0.91, "initial-state_shift_in_r²SCAN_eV": -0.7, "of_which_the_change_from_the_perfect_film_eV": -0.97, "shift_with_the_hole_eV": {"r²SCAN": -0.54, "LAK": -0.54, "HSE06": -0.61}}, {"line": "Zn 2p of atom 68", "is": "the nearest metal to an H on metal", "neighbours": "O at 1.89, 2.03 and 2.08 Å; H at 1.63 Å; nearest metal Ga at 2.99 Å", "from_the_defect_Å": 1.63, "in_the_perfect_film": "O at 1.89, 1.94, 1.96 and 2.02 Å; nearest metal Zn at 2.90 Å", "moved_from_there_Å": 1.13, "initial-state_shift_in_r²SCAN_eV": 0.33, "of_which_the_change_from_the_perfect_film_eV": 0.31, "shift_with_the_hole_eV": {"r²SCAN": -0.05, "LAK": -0.08, "HSE06": -0.05}}, {"line": "Zn 2p of atom 52", "is": "the nearest metal to an H on metal", "neighbours": "O at 1.89, 1.98 and 2.01 Å; H at 1.72 Å; nearest metal Ga at 3.12 Å", "from_the_defect_Å": 1.72, "in_the_perfect_film": "O at 1.89, 1.99, 2.02 and 2.06 Å; nearest metal Zn at 2.90 Å", "moved_from_there_Å": 0.26, "initial-state_shift_in_r²SCAN_eV": 0.28, "of_which_the_change_from_the_perfect_film_eV": 0.02, "shift_with_the_hole_eV": {"r²SCAN": -0.06, "LAK": -0.1, "HSE06": -0.05}}], "other_atoms_within_4_Å": {"columns": "the atom (and its neighbours), its distance from the defect in Å, its initial-state shift in r²SCAN, and the change in that from the perfect film, in eV", "rows": ["Ga 41 (4 O and 1 H, was 5 O) 1.73 0.18 -0.19", "In 17 (5 O and 1 H, was 5 O) 1.90 -0.21 -0.99", "O 96 (In2GaZn, was InGaZn2) 2.26 -0.78 -0.65", "O 74 (InGaZn2) 2.50 0.23 -0.14", "O 89 (Ga3Zn, was InGa2) 2.58 0.13 -0.34", "O 112 (In2Zn, was In3Zn) 2.70 -0.65 -0.88", "Ga 47 (4 O) 2.78 0.04 0.01", "O 160 (In2Zn2) 2.81 0.55 -0.06", "O 161 (InGa2) 2.85 0.16 -0.20", "O 105 (In2Zn) 2.94 -0.81 -0.25", "O 98 (In2GaZn, was InGaZn) 3.01 -0.32 -0.16", "O 92 (In3Zn) 3.05 0.00 -0.10", "O 76 (InZn2) 3.05 -1.00 -0.35", "O 110 (In2Zn2) 3.07 -0.19 -0.09", "O 83 (InGaZn, was In2GaZn) 3.10 -0.20 -0.51", "O 128 (InGaZn2) 3.12 0.27 -0.20", "O 144 (In3Ga) 3.36 -0.07 0.08", "In 32 (5 O, was 6 O) 3.42 0.40 -0.10", "Zn 49 (4 O) 3.44 -0.17 -0.22", "In 4 (5 O, was 6 O) 3.49 -0.40 -0.17", "Zn 54 (5 O, was 4 O) 3.56 -0.71 -0.63", "Zn 57 (4 O, was 5 O) 3.58 -0.42 -0.21", "In 10 (6 O) 3.65 -0.45 -0.35", "Ga 39 (4 O) 3.80 0.07 -0.24", "O 81 (In2Ga) 3.83 0.41 0.07", "Zn 59 (4 O) 3.83 -0.04 -0.15", "O 79 (In3, was In4) 3.98 -0.23 -0.43"]}, "initial-state_shifts_in_r²SCAN_of_the_cell's_95_O": {"mean_change_from_the_perfect_film_of_the_17_within_4_Å_eV": -0.3, "greatest_eV": {"here": 0.64, "at_the_same_sites_in_the_perfect_film": 0.81}, "number_over_+0.8_eV": {"here": 0, "at_the_same_sites_in_the_perfect_film": 1}}, "mean_seconds_for_one_hole_on_16_vCPUs,_with_the_last_two_starting_from_r²SCAN's_orbitals": {"the start in PBEsol": 266, "r²SCAN": 422, "LAK": 588, "HSE06": 2668}, "run_times": ["r²SCAN ground state, with core levels and field gradients, in VASP, 2 runs (168 to 169 atoms): 405 to 529 s each on 16 vCPUs (AMD EPYC).", "single points with a core hole in r²SCAN, then LAK, then HSE06, in VASP, 3 runs (169 atoms): 3,499 to 4,813 s each on 16 vCPUs (AMD EPYC, Intel Xeon).", "LAK ground state, with core levels and field gradients, in VASP (169 atoms): 1,109 s on 16 vCPUs (AMD EPYC).", "HSE06 ground state, with core levels and field gradients, in VASP (169 atoms): 2,507 s on 16 vCPUs (AMD EPYC)."]}